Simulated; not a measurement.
{"formula": "LiRuO4", "space_group": "Cmcm", "property": "a calculation that gave no result", "of": {"calculation": "magnetocrystalline anisotropy", "settings": {"functional": "r2SCAN", "self-consistent": false}}, "method": {"name": "magnetocrystalline anisotropy, for the crystal as relaxed in r²SCAN", "program": "dft"}, "notes": ["The remaining notes are on the crystal's structure and ground state.", "Without a U, r²SCAN can turn an insulating oxide or halide with moments into a metal.", "r²SCAN can give a metal moments that are too large, or that the real one lacks, and can choose the wrong order."], "caution": "The crystal's structure or ground state is in some doubt; see the notes after the results.", "structure": {"cell": {"a": 5.68, "b": 8.475, "c": 6.34}, "sites": [["Li", "4a", 0, 0, 0], ["Ru", "4c", 0, 0.3577, 0.25], ["O", "8f", 0, 0.2436, 0.0275], ["O", "8g", 0.2481, 0.4777, 0.25]], "relaxed_in": "r²SCAN", "starting_structure": "a calculated one from the Alexandria database"}, "ground_state": {"method": "r²SCAN", "program": "dft", "energy_above_hull_meV_per_atom": 73, "magnetic_order": "ferromagnetic"}, "notes_on_the_results": {"notes": ["The anisotropy is not settled, since the spins' response to spin–orbit coupling could not be solved.", "The remaining notes are on the crystal's structure and ground state.", "Learned potentials relaxed some other structures of this formula and put them higher, and DFT didn't calculate them, so one may still be lower.", "The ground state leaves out spin–orbit coupling, which is strong on Ru, and can change or remove the moments, and with them the order and any gap."]}, "run_times": {"this_calculation": ["r²SCAN single point with force-theorem magnetic anisotropy, stopped by an error (12 atoms, 384 k-points, spin-polarised): 15 s on 16 vCPUs (AMD EPYC)."]}}